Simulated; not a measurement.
{"formula": "RbInVCl6", "space_group": "P-31c", "property": "magnetic ordering temperature, exchange couplings and magnons", "method": {"name": "r²SCAN+U+rVV10 (U = 1 eV on V) fit to collinear orders' energies, with a classical Monte Carlo", "program": "The DFT code and UppASD 6.0.2", "known_error": "On oxides and fluorides with a U it was mostly too low, and came within a quarter of the measured ordering temperature for 7 of 9 in our first test but only 1 of 11 in a second, where it gave 0.1 to 2 times the measured one, and it was far too high for a ferromagnetic iodide."}, "notes": ["These values belong to the calculated collinear order, which may well not be the real one, and another order would have others.", "The couplings are from the energies of collinear orders, with the relaxed crystal held. 9 runs were made, in cells of up to 36 atoms. The k-meshes have 8 to 32 points.", "The model leaves out anisotropy, which can hold a collinear order against a small gain.", "The Curie–Weiss temperature is much rougher than an ordering temperature, and can have the wrong sign where couplings compete.", "A coupling's neighbours are the number of such pairs that an atom of its first site has, on average.", "With the same couplings, quantum spins S would have mean-field and Curie–Weiss temperatures (S + 1)/S times as large as these classical ones.", "With a U the couplings and magnons may still be too strong. Classical spins order too low, which can hide that in the temperature.", "The remaining notes are on the crystal's structure and ground state.", "In our tests on five chlorides and bromides, the gap in r²SCAN with a U was up to 1.5 eV too narrow.", "r²SCAN+U+rVV10 can choose the wrong magnetic order, or give one to a crystal that really has none."], "caution": "Some of these results are doubtful; see the notes after them.", "structure": {"cell": {"a": 6.488, "c": 14.495}, "sites": [["Rb", "2b", 0, 0, 0], ["In", "2c", "1/3", "2/3", 0.25], ["V", "2d", "2/3", "1/3", 0.25], ["Cl", "12i", 0.0048, 0.3681, 0.6515]], "relaxed_in": "r²SCAN+U+rVV10 (U = 1 eV on V)", "starting_structure": "a calculated one from the Alexandria database"}, "values": {"neel_temperature_K": null, "mean_field_temperature_K": null, "curie_weiss_temperature_K": -20, "model_keeps_the_order": false, "magnon_bandwidth_meV": null, "mean_spins_with_what_they_induce_μB": {"V": 3.0}, "chief_couplings": [{"pair": "V–V", "distance_Å": 6.49, "neighbours": 6, "spins": "67% opposed", "J_meV": -0.88}]}, "ground_state": {"method": "r²SCAN+U+rVV10", "program": "dft", "energy_above_hull_meV_per_atom": 13, "magnetic_order": "antiferromagnetic"}, "notes_on_the_results": {"notes": ["They are fitted to E = −Σ J e·e over pairs of unit vectors, so a positive J favours parallel spins. There are 2 couplings, out to 8.2 Å, which take in those of longer bonds. Of the couplings, 1 is too small to tell from none, and taken as none. The fit misses the energies by 0.00 meV per spin, where those energies span 3.5 meV per spin.", "All of one atom's couplings add up to: V +1.76 meV. In such a sum each counts as positive where it favours this order. In the model, parallel spins lie 3.5 meV per spin above this order, with the structure held.", "Cooled in UppASD, the model ends in a spiral or canted state, 0.44 meV per spin below this order. That gain is 33.3% of the cooled state's energy. In that state the V–V pairs at 6.49 Å that are parallel in this order have a mean cosine of −0.50, and the V–V pairs at 6.49 Å that are opposed in this order have a mean cosine of −0.50.", "In a classical Monte Carlo (UppASD) the cooled state orders at 3.2 K, against 10 K in mean field. Since that state isn't the collinear order that was calculated, neither of its temperatures is given as a value. In one direction its order has next to no stiffness, since its layers or chains are hardly coupled or since couplings cancel, and a lone layer or chain of such spins never quite orders. So the Monte Carlo's figure is only an estimate: the temperature at which the order spreads across the finite sample that was simulated, or across one of its layers. Whether and where the real crystal orders would depend on its anisotropy and on quantum fluctuations, which are left out."]}, "run_times": {"this_property": ["r²SCAN+U+rVV10 single point, 7 runs (36 atoms, spin-polarised): from 12 s (8 k-points) to 46 s (12 k-points) on 16 vCPUs (Intel Xeon), summing to 2.7 min.", "r²SCAN+U+rVV10 single point, 2 runs (18 atoms, 32 k-points, spin-polarised): 39 to 50 s each on 4 vCPUs (Intel Xeon).", "UppASD, classical Heisenberg Monte Carlo temperature scan with the model's ground state (4 spins and 12 couplings per cell, supercells of some thousands of spins): 34 s on 16 vCPUs (AMD EPYC).", "Together these used 58 vCPU-minutes."]}}